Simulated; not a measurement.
{"formula": "V2OF5", "space_group": "P1", "property": "orbital make-up of the electronic states", "method": {"name": "r²SCAN+U (U = 1 eV on V), with Löwdin's projections of the states", "program": "our DFT code", "known_error": "In our tests on eleven compounds of Cr to Ni, VASP's U, which acts on other orbitals than our DFT code's, gave the d states 1 to 9 points more of the valence edge, in one made the lowest empty state another band's, and moved the d states' centre up by up to 0.4 eV and the anion's p down by up to 0.6 in the five where those were compared, while another choice of orbitals often changes a share by 10 to 60% of itself."}, "notes": ["Our DFT code projects the states on free atoms' orbitals, made orthogonal by Löwdin's method, and our own script averages over energy, so counts and shares are approximate.", "A shell's centre is the mean energy of the middle 80% of its filled states, over all its element's atoms, and its marks are the means around their 10% and 90% points. Its count includes its share of the bonds, so a formally empty shell has one too.", "What a shell has below the lowest energy that is counted, as in the 2s bands of N, O and F, is left out, so its count can be short.", "Energies are from the valence-band top, and states are counted down to −12 eV. A shell may have gaps between its marks, so its centre is a mean and needn't be a level. Weight in a distant band can pull a mark far out, and the centre too.", "The U lowers the filled states of the shell that it acts on and raises the empty ones, so these figures depend on its size.", "The shares of the highest filled and the lowest empty state are means over any states that are degenerate with them. Those within 0.3 eV can differ, since a flatter band nearby can outweigh that state.", "The rest of the states lies in shells that aren't named, such as most elements' outer s, or in no orbital, as between the atoms. Most metals' empty p shells aren't projected on, so their neighbours' counts and shares take in part of that weight.", "The remaining notes are on the crystal's structure and ground state.", "In our tests on five chlorides and bromides, the gap in r²SCAN with a U was up to 1.5 eV too narrow. We have tested no fluoride, whose gap may be several eV too narrow.", "r²SCAN+U can choose the wrong magnetic order, or give one to a crystal that really has none."], "caution": "The crystal's structure or ground state is in some doubt; see the notes after the results.", "structure": {"cell": {"a": 5.113, "b": 5.102, "c": 13.264, "alpha": 90.24, "beta": 90.07, "gamma": 119.56}, "sites": [["V", "1a", 0, 0, 0], ["V", "1a", 0.0187, 0.9918, 0.5085], ["V", "1a", 0.3538, 0.6375, 0.3342], ["V", "1a", 0.3721, 0.6688, 0.8416], ["V", "1a", 0.677, 0.3321, 0.1752], ["V", "1a", 0.6971, 0.3009, 0.6671], ["O", "1a", 0.4256, 0.4245, 0.2589], ["O", "1a", 0.7199, 0.9255, 0.9235], ["O", "1a", 0.7671, 0.0848, 0.5935], ["F", "1a", 0.0059, 0.3859, 0.7645], ["F", "1a", 0.0126, 0.6022, 0.2596], ["F", "1a", 0.0785, 0.3235, 0.4235], ["F", "1a", 0.1113, 0.7332, 0.9291], ["F", "1a", 0.2884, 0.9163, 0.4226], ["F", "1a", 0.3107, 0.3373, 0.9261], ["F", "1a", 0.3576, 0.0699, 0.089], ["F", "1a", 0.3587, 0.2679, 0.5893], ["F", "1a", 0.4113, 0.9915, 0.757], ["F", "1a", 0.6124, 0.585, 0.7524], ["F", "1a", 0.6209, 0.0066, 0.2598], ["F", "1a", 0.6838, 0.7205, 0.4272], ["F", "1a", 0.7625, 0.6758, 0.0936], ["F", "1a", 0.9687, 0.2742, 0.0909], ["F", "1a", 0.967, 0.6696, 0.5956]], "relaxed_in": "r²SCAN+U (U = 1 eV on V)", "starting_structure": "a calculated one from the Materials Project"}, "values": {"filled_shells": {"V 3d": {"electrons_per_atom": 2.9, "centre_eV": -3.08, "lower_mark_eV": -6.5, "upper_mark_eV": -0.1}, "O 2p": {"electrons_per_atom": 4.6, "centre_eV": -3.84, "lower_mark_eV": -5.8, "upper_mark_eV": -2.8}, "F 2p": {"electrons_per_atom": 5.6, "centre_eV": -4.93, "lower_mark_eV": -6.6, "upper_mark_eV": -3.4}}, "shares_within_0.3_eV_of_the_valence_band_top_percent": {"V 3d": 81, "F 2p": 15, "O 2p": 2, "the rest": 1}, "shares_within_0.3_eV_of_the_conduction_band_bottom_percent": {"V 3d": 86, "F 2p": 10, "O 2p": 2, "the rest": 2}, "shares_of_the_highest_filled_state_percent": {"V 3d": 79, "F 2p": 17, "O 2p": 3, "the rest": 1}, "shares_of_the_lowest_empty_state_percent": {"V 3d": 85, "F 2p": 9, "O 2p": 4, "the rest": 2}, "other_spins_edge_below_the_valence_band_top_eV": 0.05, "other_spins_edge_above_the_conduction_band_bottom_eV": 0.09, "top_and_bottom_have_opposite_spins": false}, "ground_state": {"method": "r²SCAN+U", "program": "our DFT code", "energy_above_hull_meV_per_atom": 0, "magnetic_order": "ferrimagnetic", "kind_of_order_is_decided_in_this_method": false}, "notes_on_the_results": {"notes": ["The remaining notes are on the crystal's structure and ground state.", "The magnetic order is undecided, since the lowest states are too close to rank with confidence.", "The electrons with a U may settle in several states, and this is the lowest that a search found in this cell."]}, "run_times": {"this_property": ["Our DFT code, r²SCAN+U single point with density of states (24 atoms, 108 k-points, 845-point k-mesh for the density of states, spin-polarised): 6.9 min on 16 vCPUs (AMD EPYC)."]}}